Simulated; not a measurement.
{"title": "On bare monoclinic ZrO₂(-111), one Zr atom takes 2 hfac", "sort": "removal by an acid", "process": "A model of a step in thermal atomic layer etching. Materials and reagents are varied systematically, so this pair needn't be a known or workable etch.", "surface": "bare monoclinic ZrO₂(-111). The reacting atom is one of the top Zr atoms, chosen for its low coordination. It starts with 6 O as neighbours.", "notation": "Each energy is that of its equation's right side less the left, so it's negative where energy is released. What isn't in square brackets is a gas. hfac is hexafluoroacetylacetonate.", "series": [{"series": "On oxides, a metal atom takes 2 hfac", "what_changes": "the surface", "here": "bare monoclinic ZrO₂(-111)"}, {"series": "On bare monoclinic ZrO₂(-111), one Zr atom takes 2 of an anionic ligand", "what_changes": "the ligand", "here": "hfac"}, {"series": "On bare monoclinic ZrO₂(-111), one Zr atom takes one hfac after another", "what_changes": "their number", "here": 2}], "method": {"slab": "The slab was cut from the bulk crystal, with 3 trilayers, of which the lowest is held. Its back is bare and relaxed. For this record DFT relaxed all but the 36 held atoms of the slab's 108 (Zr₃₆O₇₂), in a periodic cell of 11.97 by 12.18 Å at 114° (1.33 nm²) that is 27.5 Å high.", "dft": "Plane-wave PAW DFT in our DFT code, with a cutoff of 570 eV (around which the plane waves fade out), the Γ point alone, Gaussian smearing of 0.02 eV and a dipole correction. Each gas is one molecule in a box, at the same cutoff. Structures were converged on r²SCAN+rVV10's own forces, to 0.03 eV/Å unless a doubt says otherwise, by our optimiser, in which a learned potential only chooses the next point. Each energy is then a single point with a search for lower electronic states, magnetic ones included. The values in HSE06-D3(BJ), rev-vdW-DF2, RPBE and ωB97M-V are such single points on r²SCAN+rVV10's structures, and not those methods' own minima or saddles. RPBE has no dispersion term, so can put a state that dispersion binds, as it does a large adsorbed molecule, far too high.", "search": "Each changed surface was searched with the potential PET-MAD-S 1.6, learned from r²SCAN without spin, with D3(BJ) added, in 432 to 528 relaxations from random starts, short hot dynamics, ligands placed anew, hops of anions and hops of protons. Only forms in which every ligand is whole and bonded to the reacting atom, and no other metal atom has moved by over 1.6 Å, were counted. Those counts include a deeper search, from new starts and with more moves of anions, for the surface with 1 hfac on its Zr atom and 1 H on its O atoms and the surface with 2 hfac on its Zr atom and 2 H on its O atoms. Molecules' shapes and spins were searched with the learned potential OrbMol-v2. DFT relaxed the lowest one or few of each, and its own lowest is given. A lower form may exist."}, "known_errors": ["This sort missed our check against whether acetylacetone etches oxide powders continuously, a little or not at all, which tests only an order. Over 9 cases, the energy of an atom's whole removal from one flat face in r²SCAN+rVV10 put 7 of 20 like pairs (35%) in the measured order, where the mark was 75% and chance gives 50%. So these energies alone don't tell which oxides an acid etches. No other acid was tested. Split afterwards, 4 of 6 pairs of one valence were right, but only 3 of the other 14. The likely reason is that these energies lack the entropy of the gas that is used up, and so favour a metal that takes more ligands.", "A search with twice the effort and another seed led DFT to a form of one of the changed surfaces over 0.1 eV lower in 11 of 46 repeated cases (by up to 1.33 eV). Those repeats were made without any deeper search. On halides, slabs with 1.5 to 2.1 times the atoms changed 12 cases' energies by 0.076 eV on average (2.1% of their mean size), and by at most 0.22. VASP, on the same structures and where it found the same total moments, changed 26 cases' energies by 0.035 eV on average (1.3% of their mean size), and by at most 0.18. A finer k-mesh changed 24 cases' energies by 0.007 eV on average (0.2% of their mean size), and by at most 0.08.", "With two or more ligands on the atom, one search alone can miss a far lower form. ", "Molecules and crystals passed our check of the changes between like cases, against measured or tabulated enthalpies, which include the vibrations that these energies lack. r²SCAN+rVV10's mean errors, with their shares of the enthalpies' mean size, were 0.17 eV (5%) for 19 sublimations of halides, 0.10 eV (9%) for 13 gaseous dimers and adducts, 0.31 eV (33%) for 9 gas reactions that each exchange two to four F for Cl (half of it from InF₃ alone) and 0.33 eV (35%) for 4 reactions that form gaseous acetylacetonates. In the first two groups its values mostly lie above the enthalpies. On r²SCAN+rVV10's structures the four shares were 4, 8, 50 and 52% in HSE06-D3(BJ); 11, 10, 39 and 46% in rev-vdW-DF2; 43, 42, 41 and 53% in RPBE; 4, 5, 35 and 24% in ωB97M-V.", "Energies are electronic ones, extrapolated to no smearing, with no zero-point, thermal or entropy terms and no spin–orbit coupling. They hold for this slab and coverage, and the slab's size wasn't varied for this case.", "These are differences between minima. No barrier was calculated, nor any decomposition of the ligands, and each gas is the one written molecule, though some would condense or form larger ones."], "values": [{"quantity": "energy to take up the last ligand from its acid", "definition": "[the surface with 1 hfac on its Zr atom and 1 H on its O atoms] + Hhfac → [the surface with 2 hfac on its Zr atom and 2 H on its O atoms]", "eV": {"r²SCAN+rVV10": -2.34, "HSE06-D3(BJ)": -2.24, "rev-vdW-DF2": -1.92, "RPBE": -0.16, "ωB97M-V": -2.43}, "agreement": "The 4 methods with dispersion agree on the sign, and span 0.51 eV, or 22% of r²SCAN+rVV10's value. RPBE, without dispersion, has the same sign as r²SCAN+rVV10."}], "notes": ["In the search for the surface with 2 hfac on its Zr atom and 2 H on its O atoms, the learned potential met a form 0.65 eV below its own lowest, in which a ligand was no longer bonded to the reacting atom, and which DFT didn't calculate. That form was passed over, so the state may be metastable.", "With 2 hfac, 1 of the surface's own O has changed site. That state's energy includes this, on which the methods can differ much."], "states": {"about": "All of these are r²SCAN+rVV10's, unless a key names another method. An atom's number is its place in the cell, and a bonded neighbour is any atom within about 1.3 times the sum of the covalent radii. A slab's gap and edges are those of the whole thin slab at its k-points, surface states and underside included, so they aren't the material's own. The dipole is the whole cell's, and is positive where its positive end is on top. Numbers differ from state to state. Positions are those of the reacting atom, its ligands and their bonded neighbours, or of the atoms around a vacancy, with the vacuum along +z.", "each": [{"state": "the starting surface", "formula": "Zr₃₆O₇₂", "bonded_neighbours_Å": {"Zr99": "O106 1.98, O75 2.00, O96 2.13, O78 2.26, O105 2.27, O102 2.28"}, "bonds_that_tie_it_to_the_surface_Å": {"Zr99": [1.98, 2.0, 2.13, 2.26, 2.27, 2.28]}, "bader_charges_e": {"Zr99": 2.65}, "gap_eV": {"r²SCAN+rVV10": 4.17, "HSE06-D3(BJ)": 5.26}, "band_edges_from_the_vacuum_eV": {"r²SCAN+rVV10": {"highest_filled": -6.88, "lowest_empty": -2.71}, "HSE06-D3(BJ)": {"highest_filled": -7.57, "lowest_empty": -2.31}}, "dipole_e_Å": 0.0}, {"state": "the surface with 1 hfac on its Zr atom and 1 H on its O atoms", "formula": "Zr₃₆C₅H₂O₇₄F₆", "other_starts_relaxed_by_dft_lie_higher_by_eV": [0.01, 0.23], "bonded_neighbours_Å": {"Zr99": "O75 2.07, O96 2.12, O78 2.17, O106 2.19, O109 2.22, O105 2.22, O102 2.24", "H123": "O106 0.96"}, "bonds_that_tie_it_to_the_surface_Å": {"Zr99": [2.07, 2.12, 2.17, 2.19, 2.22, 2.24]}, "ligands'_bonds_to_metal_atoms_Å": ["hfac: O109–Zr99 2.22, F120–Zr91 2.51, O121–Zr89 2.25"], "rise_from_its_starting_place_Å": 0.05, "bader_charges_e": {"Zr99": 2.73, "O109": -1.24, "O121": -1.25, "sum over the ligands": -0.83}, "gap_eV": {"r²SCAN+rVV10": 2.8, "HSE06-D3(BJ)": 3.85}, "dipole_e_Å": 0.23}, {"state": "the surface with 2 hfac on its Zr atom and 2 H on its O atoms", "formula": "Zr₃₆C₁₀H₄O₇₆F₁₂", "other_starts_relaxed_by_dft_lie_higher_by_eV": [0.11, 0.2, 0.21], "bonded_neighbours_Å": {"Zr99": "O96 2.06, O75 2.07, O78 2.10, O102 2.20, O121 2.22, O105 2.23, O124 2.44", "H123": "O106 0.96", "H138": "O108 1.00"}, "bonds_that_tie_it_to_the_surface_Å": {"Zr99": [2.06, 2.07, 2.1, 2.2, 2.23]}, "ligands'_bonds_to_metal_atoms_Å": ["hfac: O109–Zr89 2.20, F112–Zr91 2.58, O121–Zr99 2.22", "hfac: O124–Zr82 2.29, O124–Zr99 2.44, O136–Zr88 2.20"], "rise_from_its_starting_place_Å": 0.01, "bader_charges_e": {"Zr99": 2.71, "O109": -1.24, "O121": -1.24, "O124": -1.29, "O136": -1.23, "sum over the ligands": -1.62}, "gap_eV": {"r²SCAN+rVV10": 2.47, "HSE06-D3(BJ)": 3.51}, "band_edges_from_the_vacuum_eV": {"r²SCAN+rVV10": {"highest_filled": -6.61, "lowest_empty": -4.14}, "HSE06-D3(BJ)": {"highest_filled": -7.31, "lowest_empty": -3.8}}, "dipole_e_Å": 0.2}, {"state": "Hhfac", "formula": "C₅H₂O₂F₆", "bonded_neighbours_Å": {"H1": "O14 1.01"}, "bader_charges_e": {"H1": 0.65, "O14": -1.16}}]}, "run_times": ["r²SCAN+rVV10 relaxation in our DFT code, with the learned potential PET-MAD choosing the steps, 8 runs (108 to 138 atoms): 32 to 374 s each on 16 vCPUs (AMD EPYC, Intel Xeon).", "r²SCAN+rVV10 single point in our DFT code, with a search for lower electronic states, 8 runs (108 to 138 atoms): 66 to 309 s each on 16 vCPUs (AMD EPYC, Intel Xeon).", "search for low forms with the learned potential PET-MAD and D3(BJ), 4 runs (111 to 138 atoms): 1,598 to 3,126 s each on 16 vCPUs (AMD EPYC, Intel Xeon).", "search for low forms with the learned potential PET-MAD and D3(BJ), 3 runs (108 to 138 atoms): 1,792 to 2,483 s each on 32 vCPUs (AMD EPYC, Intel Xeon).", "rev-vdW-DF2 single point in our DFT code, with a search for lower electronic states, 3 runs (108 to 138 atoms): 32 to 67 s each on 16 vCPUs (AMD EPYC).", "RPBE single point in our DFT code, with a search for lower electronic states, 3 runs (108 to 138 atoms): 24 to 75 s each on 16 vCPUs (AMD EPYC, Intel Xeon).", "HSE06-D3(BJ) single point in our DFT code, with a search for lower electronic states, 3 runs (108 to 138 atoms): 18 to 24 s each on one H200.", "ωB97M-V single point in our DFT code, with a search for lower electronic states, 3 runs (108 to 138 atoms): 36 to 49 s each on one H200.", "search for a molecule's low forms with the learned potential OrbMol-v2 (15 atoms): 82 s on 8 vCPUs (AMD EPYC).", "r²SCAN+rVV10 relaxation of a molecule in our DFT code, with the learned potential OrbMol-v2 choosing the steps (15 atoms): 27 s on 16 vCPUs (AMD EPYC).", "r²SCAN+rVV10 single point of a molecule in our DFT code, with a search for lower electronic states (15 atoms): 29 s on 16 vCPUs (AMD EPYC).", "rev-vdW-DF2 single point of a molecule in our DFT code, with a search for lower electronic states (15 atoms): 20 s on 16 vCPUs (AMD EPYC).", "RPBE single point of a molecule in our DFT code, with a search for lower electronic states (15 atoms): 13 s on 16 vCPUs (AMD EPYC).", "HSE06-D3(BJ) single point of a molecule in our DFT code, with a search for lower electronic states (15 atoms): 19 s on one H200.", "ωB97M-V single point of a molecule in our DFT code, with a search for lower electronic states (15 atoms): 22 s on one H200."]}